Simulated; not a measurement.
{"formula": "Cs4HTeCl", "space_group": "I4mm", "property": "spin–orbit splittings at the band edges", "method": {"name": "r²SCAN with spin–orbit coupling", "program": "dft", "known_error": "In our tests on 11 semiconductors with no atom heavier than tellurium, r²SCAN's split-off energies were typically 5% under the measured ones (in Carrier and Wei, arXiv:cond-mat/0403409), while its gaps are usually too narrow, and its spin splittings have had only one test against measurement (Sakano et al., arXiv:1205.3005)."}, "notes": ["The bands, and so the gap, were made self-consistent with spin–orbit coupling, with no atom moved.", "The remaining notes are on the crystal's structure and ground state.", "The gap in r²SCAN+rVV10 is typically 20 to 30% too narrow, by our tests.", "With spin–orbit coupling a gap in r²SCAN+rVV10 is usually too narrow, so it needn't be nearer the real one than the gap without."], "values": {"r²SCAN_gap_without_the_coupling_eV": 2.38, "r²SCAN_gap_with_the_coupling_eV": 2.18, "valence_top_at": "Γ", "conduction_bottom_at": "Γ", "valence_spin_splitting_meV": 0, "valence_spin_splitting_coefficient_α_eV_Å": "under 0.05", "conduction_spin_splitting_meV": 0, "conduction_spin_splitting_coefficient_α_eV_Å": 0.05}, "structure": {"cell": {"a": 5.567, "c": 19.334}, "sites": [["Cs", "2a", 0, 0, 0], ["Cs", "2a", 0, 0, 0.3556], ["Cs", "4b", 0, 0.5, 0.1785], ["H", "2a", 0, 0, 0.2071], ["Te", "2a", 0, 0, 0.5445], ["Cl", "2a", 0, 0, 0.8134]], "relaxed_in": "r²SCAN+rVV10", "starting_structure": "a calculated one from the Alexandria database"}, "ground_state": {"method": "r²SCAN+rVV10", "program": "dft", "energy_above_hull_meV_per_atom": 83, "magnetic_order": "none"}, "notes_on_the_results": {"notes": ["Without the coupling, neither edge is a threefold level that lies clear of the other bands, so no split-off energy is given.", "Spins at the valence edge: the band's two branches lie within 1 meV of each other. Near Γ they have no splitting that is linear in k, or one with a coefficient under 0.05 eV Å. The fit gives about 0.042, which is too small to be resolved here.", "Spins at the conduction edge: the band's two branches lie within 1 meV of each other. Near Γ they part by 2αk, with a linear coefficient α of 0.05 eV Å across [0 0 1] and next to nothing along it. The spins circle round the point at right angles to k, in Rashba's pattern. Their component along any one axis makes up at most 50% of their squared length, with each direction of k weighted by its splitting squared. Rashba's pattern makes up 100% of the spins' squared length, with the same weights."]}, "run_times": {"this_property": ["r²SCAN single point, 2 runs (7 atoms): 5 s (32 k-points) and 9 s (147 k-points) on 4 vCPUs (Intel Xeon).", "r²SCAN single point with band energies, 3 runs (7 atoms, 32 k-points): from 6 s (bands at 10 k-points) to 15 s (bands at 49 k-points) on 4 vCPUs (Intel Xeon), summing to 34 s.", "r²SCAN+SOC single point with band energies (7 atoms, 32 k-points, with a search for the band edges over many further k-points): 27 s on 16 vCPUs (Intel Xeon).", "Together these used 10 vCPU-minutes."]}}